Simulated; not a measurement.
{"formula": "Rb3Tl2I5", "space_group": "C2/m", "property": "point defect", "of": {"defect": "Rb on Tl's site"}, "method": {"name": "r²SCAN+rVV10 supercell at one k-point, searched from several starting structures in PBEsol, corrected for its size, and set against HSE06's band edges", "program": "VASP 6.6.1, with our DFT code for the band edges and the permittivity, and pydefect 0.10.1 for the correction"}, "notes": ["Charges from +2 to −2 were calculated, in a supercell of 50 atoms whose images lie 12.4 Å apart. There, at one mean-value k-point, away from Γ, VASP relaxed 16 defect structures with PBEsol, and then, with r²SCAN+rVV10, the best at each charge that the defect held. A relaxation stops, often at its first step in the second functional, once it is predicted to gain under 4 meV more in the first or 8 meV in the second, and that gain is counted. One that runs out of steps may have up to 50 meV left. The size correction (after Kumagai and Oba) uses a static permittivity of 6.9 to 8.9 by axis.", "I₂ is taken as no richer than at 1000 K and 1 bar, and all else is at 0 K.", "An electron that might trap itself beside it wasn't sought. Only the nearest neighbours are listed, so longer bonds may be left out. In such a compound of Tl, HSE06's gap may be too wide as well as too narrow, and the levels' depths err with it. The edges' error also passes into the formation energies of charged states, and of those with a shallow or localised carrier.", "The remaining notes are on the crystal's structure and ground state.", "Without spin–orbit coupling, the gap in r²SCAN+rVV10 of a halide of Tl or Pb is typically about 10% too narrow.", "With spin–orbit coupling a gap in r²SCAN+rVV10 is usually too narrow, so it needn't be nearer the real one than the gap without."], "caution": "Some of these results are doubtful; see the notes after them.", "structure": {"cell": {"a": 16.777, "b": 5.072, "c": 12.377, "beta": 119.38}, "sites": [["Rb", "2a", 0, 0, 0], ["Rb", "4i", 0.2038, 0, 0.7958], ["Tl", "4i", 0.4021, 0, 0.5961], ["I", "2c", 0, 0, 0.5], ["I", "4i", 0.1962, 0, 0.3111], ["I", "4i", 0.402, 0, 0.1075]], "relaxed_in": "r²SCAN+rVV10", "starting_structure": "a calculated one from the Alexandria database"}, "values": {"host_band_gap_eV": 3.81, "stable_charges": [0], "transition_levels": [], "formation_energy_with_fermi_level_at_valence_band_top_eV": {"0": 0.0}, "formation_energy_with_fermi_level_in_mid_gap_eV": 0.0, "growth_for_these_energies": {"favours_the_defect": "most", "chemical_potentials_from_elements_at_0_K_eV": {"Rb": -2.36, "Tl": -0.39}, "in_equilibrium_with": ["the phases into which the crystal would decompose, in its place", "solid RbI from the Materials Project", "solid TlI from the Materials Project"]}}, "ground_state": {"method": "r²SCAN+rVV10", "program": "our DFT code", "energy_above_hull_meV_per_atom": 13, "magnetic_order": "none"}, "notes_on_the_results": {"notes": ["Aligned by the mean electrostatic potential, HSE06's valence-band top lies 0.22 eV below r²SCAN+rVV10's, and its conduction-band bottom 0.19 eV above r²SCAN+rVV10's, whose gap is 3.40 eV with the supercell's settings. These values leave out spin–orbit coupling, which narrows the ground state's gap by 0.44 eV. Unless it is said below, a deep level stays put while those edges move, so its depth changes by that edge's shift.", "At a charge of 0, it has 6 I at 3.62 to 3.65 Å, where Tl had 6 I at 3.52 Å. At a charge of +1 the defect has the localised hole. 36% of its orbital is on one Tl, with 58% in all on six I nearby. The Tl's 6 bonds to I, of 3.49 to 3.53 Å, shorten by between 0.18 and 0.32 Å.", "These energies put the crystal 13 meV per atom above its competing phases of other formulas, which is within the functional's error, so it is taken as level with them, which narrows the chemical potentials' range or fixes them.", "The following capture's numbers are only for information, and aren't settled, since the energy of one of its two charges isn't. At a charge of +1 the defect can capture an electron from the conduction-band bottom, which frees 3.36 eV. The atoms then move, by 7.4 amu^½ Å in mass-weighted distance, and give 0.67 eV to phonons, so the emission peaks at 2.69 eV. Of that relaxation, 0.20 eV is the correction for the cell's size, mostly for the ions' polarisation beyond it. The motion and its forces are only those within the cell. By the forces that set off that motion, the phonons' mean energy is 10 meV, and so the Huang–Rhys factor is 69. That makes the band 0.19 eV wide at half its height in the cold, and 0.44 eV at 300 K. The two states' parabolas cross 2.7 eV up, which is the classical barrier to capture without light. Any error in HSE06's gap passes into these energies.", "A hole traps itself beside it by 0.45 eV, and in the perfect crystal by 0.43 eV, so the defect hardly binds it, and the energy and levels at a charge of +1 aren't counted.", "These numbers aren't settled, and are only for information. With the Fermi level at the valence-band top, the formation energy came out at −0.45 eV at a charge of +1. A localised carrier's energy is from an orbital of the distorted cell without it, and moves with its band edge from r²SCAN to HSE06. Counted from the valence-band top, the runs put the level (+1/0) at 0.45 eV."], "on_the_method": {"known_error": "This sort of defect wasn't checked systematically, but donors' levels deeper than 0.1 eV were 0.4 eV from measured ones on average, and anion vacancies' 0.6 eV; formation energies were 0.5 eV off for Schottky and Frenkel pairs, nearly all in halides, and a like calculation of neutral oxygen vacancies was 0.8 eV off."}}, "run_times": {"this_property": ["Our DFT code, r²SCAN single point, 2 runs (10 atoms): 10 s (20 k-points) and 22 s (108 k-points) on 4 vCPUs (Intel Xeon).", "Our DFT code, r²SCAN single point with band energies (10 atoms, 20 k-points, bands at 62 k-points): 12 s on 16 vCPUs (Intel Xeon).", "Our DFT code, r²SCAN single point with band energies, 2 runs (10 atoms): 16 s (54 k-points, bands at 4 k-points) and 44 s (20 k-points, bands at 44 k-points) on 4 vCPUs (Intel Xeon).", "Our DFT code, HSE06 single point with band energies (10 atoms, 16 k-points, bands at 4 k-points): 77 s on 16 vCPUs (AMD EPYC).", "Our DFT code, r²SCAN DFPT Γ-point phonons, permittivity and Born charges with their ground state (10 atoms, 20 k-points, further k-points of its own for the field's response): 71 s on 16 vCPUs (Intel Xeon).", "pydefect, finite-size charge corrections, 19 runs: 2 to 5 s each on 4 vCPUs, summing to 53 s.", "Its runs, timed or not, include those on the perfect crystal, and any on an element, but not those behind its hull of competing phases."]}}